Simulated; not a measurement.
{"formula": "BaBiSe2F", "space_group": "P4/nmm", "property": "Seebeck coefficient against doping and temperature", "of": {"carriers": "holes"}, "method": {"name": "Boltzmann equation at a constant relaxation time, on HSE06's bands with spin–orbit coupling, as our own script fitted them to its levels and r²SCAN's", "program": "The DFT code and BoltzTraP2 26.3.1", "known_error": "In our tests on 16 doped crystals with gaps under 1 eV in r²SCAN, it missed 66 measured coefficients by 20 μV/K in the median, and nine in ten by under 70. Our checks add no k-points between the lines that a note describes, so a value can occasionally be off by several times what they show, above all where many bands cross near an edge, as in a supercell."}, "notes": ["The undoped values hang on the gap, and the coefficient above all on the assumption that electrons and holes have the same relaxation time. At 300 K they hold only for a perfect crystal, since a real one's defects can outnumber so few carriers.", "Each mass is that of one parabolic band with as many holes and the same conductivity or Seebeck coefficient. Those are of the holes alone, and count the undoped crystal's own among them.", "While one sign of carrier conducts, the coefficient depends on how the relaxation time changes with energy, and not on its length. The second set of values has scattering in proportion to the density of states, which in doped crystals missed measurements by more, nearly always falling short, and sometimes had the wrong sign.", "The highest power factor is sought among the dopings of 10¹⁷ to 10²¹ per cm³ that give the coefficient the carriers' own sign, and leave the Fermi level within 0.5 eV of the gap.", "Doping only moves the Fermi level in the static crystal's bands, which is crude at 10²¹ per cm³. Phonon drag and polarons are left out, and whether the crystal can be so doped or so heated isn't calculated.", "The remaining notes are on the crystal's structure and ground state.", "The ground state's two gaps alone don't show whether spin–orbit coupling has inverted the bands.", "Without spin–orbit coupling, the gap in r²SCAN+rVV10 of a compound of Pb, Bi or Po can be far wider than the real one, as it is in PbTe and Bi₂Te₃.", "With spin–orbit coupling a gap in r²SCAN+rVV10 is usually too narrow, unless the bands are inverted, so it needn't be nearer the real one than the gap without."], "caution": "Some of these results are doubtful; see the notes after them.", "structure": {"origin_choice": 2, "cell": {"a": 4.263, "c": 14.737}, "sites": [["Ba", "2c", 0.25, 0.25, 0.1048], ["Bi", "2c", 0.25, 0.25, 0.6254], ["Se", "2c", 0.25, 0.25, 0.3952], ["Se", "2c", 0.25, 0.25, 0.8023], ["F", "2a", 0.75, 0.25, 0]], "relaxed_in": "r²SCAN+rVV10", "starting_structure": "a calculated one, made by putting other elements into a structure from the Materials Project or the Crystallography Open Database and relaxing it with the learned potential PET-OMat"}, "values": {"net_doping_per_cm3": [1e+18, 1e+19, 1e+20, 1e+21], "seebeck_coefficient_microvolt_per_K": {"300 K": [537, 338, 137, 41], "600 K": [108, 390, 207, 77], "900 K": [-208, 32, 258, 116]}, "seebeck_coefficient_with_scattering_by_density_of_states_microvolt_per_K": {"300 K": [529, 331, 132, -20], "600 K": [-205, 342, 173, -7], "900 K": [-329, -222, 180, 28]}, "seebeck_coefficient_by_axis_microvolt_per_K": {"a": {"300 K": [537, 338, 137, 41], "600 K": [107, 390, 207, 76], "900 K": [-209, 31, 258, 116]}, "c": {"300 K": [null, null, null, null], "600 K": [null, null, null, null], "900 K": [null, null, null, null]}}, "conductivity_over_relaxation_time_1e18_per_ohm_m_s": {"300 K": [0.066, 0.65, 5.9, 29], "600 K": [0.098, 0.48, 4.4, 25], "900 K": [0.91, 0.77, 3.3, 21]}, "conductivity_over_relaxation_time_by_axis_1e18_per_ohm_m_s": {"a": {"300 K": [0.098, 0.97, 8.9, 43], "600 K": [0.15, 0.72, 6.6, 37], "900 K": [1.4, 1.2, 4.9, 32]}, "c": {"300 K": [null, null, null, null], "600 K": [null, null, null, null], "900 K": [null, null, null, null]}}, "undoped_seebeck_coefficient_microvolt_per_K": {"300 K": -426, "600 K": -274, "900 K": -228}, "undoped_seebeck_coefficient_with_scattering_by_density_of_states_microvolt_per_K": {"300 K": -744, "600 K": -442, "900 K": -333}, "undoped_seebeck_coefficient_by_axis_microvolt_per_K": {"a": {"300 K": -427, "600 K": -275, "900 K": -229}, "c": {"300 K": null, "600 K": null, "900 K": null}}, "undoped_conductivity_over_relaxation_time_1e18_per_ohm_m_s": {"300 K": 0.00031, "600 K": 0.11, "900 K": 0.95}, "undoped_conductivity_over_relaxation_time_by_axis_1e18_per_ohm_m_s": {"a": {"300 K": 0.00046, "600 K": 0.17, "900 K": 1.4}, "c": {"300 K": null, "600 K": null, "900 K": null}}, "undoped_carriers_of_each_sign_per_cm3": {"300 K": 1300000000000000.0, "600 K": 5.7e+17, "900 K": 5.6e+18}, "fermi_level_below_the_valence_band_top_eV": {"300 K": [-0.11, -0.05, 0.02, 0.21], "600 K": [-0.26, -0.15, -0.02, 0.18], "900 K": [-0.31, -0.25, -0.09, 0.14]}, "conductivity_mass_in_electron_masses": {"300 K": [0.43, 0.43, 0.48, 0.99], "600 K": [0.59, 0.59, 0.64, 1.1], "900 K": [0.82, 0.82, 0.87, 1.3]}, "seebeck_mass_in_electron_masses": {"300 K": [1.4, 1.4, 1.2, 1.4], "600 K": [1.1, 1.1, 1.1, 1.3], "900 K": [1.2, 1.2, 1.2, 1.4]}, "highest_power_factor_over_relaxation_time_1e10_W_per_m_K2_s": {"300 K": 12, "600 K": 19, "900 K": 30}, "doping_at_that_power_factor_per_cm3": {"300 K": 6e+19, "600 K": 1e+20, "900 K": 5e+20}, "seebeck_coefficient_at_that_power_factor_microvolt_per_K": {"300 K": 188, "600 K": 180, "900 K": 154}, "gap_of_these_bands_eV": 0.54}, "ground_state": {"method": "r²SCAN+rVV10", "program": "dft", "energy_above_hull_meV_per_atom": 26, "magnetic_order": "none"}, "notes_on_the_results": {"notes": ["The bands are r²SCAN's, corrected by a fit to HSE06's own levels at 36 k-points. Near the edges the fit misses a point that is left out of it by about 7 meV, on average.", "The bands have a gap of 0.54 eV, against a gap of 0.41 eV in r²SCAN with spin–orbit coupling. HSE06 was made self-consistent on a thin k-mesh, which can widen a narrow gap by about 0.05 eV.", "The sums count the calculated bands' states within 1.2 eV of the band edges, with BoltzTraP2's limit on the Fermi function's argument (fd._FD_XMAX) set to 60. For the second set, our script finds the mean squared velocity at each energy in bins of 0.005 meV, on up to eight randomly shifted k-meshes.", "BoltzTraP2 interpolated the bands from 588 k-points that symmetry leaves distinct, and misses further points near the edges by about 5 meV. The crystal's lattice planes lie up to 14.7 Å apart, so each k-point near a band edge was put on a line of 16 across the zone, at right angles to those planes. As a check, the sums were repeated with lines of half as many, and with a Fourier series that is smoother from one line to the next, each time with other random shifts. That changes the given tables of Seebeck coefficients and conductivities by 5% or less, with a coefficient's size taken as at least 86 μV/K and at most 500. The values along an axis are null wherever it conducts under 2% as well as the best, since the fit's errors of a few meV can exceed the bands' own dispersion along it.", "The undoped crystal's own electrons and holes change the coefficient by 10 μV/K or more up to 10¹⁹ per cm³ at 600 K and up to 10²⁰ at 900 K, and the second set's often at heavier doping and lower temperature too. Those values, of which some even have their sign reversed, hang on the gap, and on giving electrons and holes the same relaxation time.", "The values without an axis are for grains of all orientations side by side. It can conduct under 5% as well along c as it does at best, so the coefficient there is of little use, and a few carriers of the other sign can set it."]}, "run_times": {"this_property": ["r²SCAN single point, 2 runs (10 atoms): 9 s (32 k-points) and 13 s (144 k-points) on 4 vCPUs (AMD EPYC).", "r²SCAN single point with band energies (10 atoms, 100 k-points, bands at 78 k-points): 11 s on 16 vCPUs (AMD EPYC).", "r²SCAN single point with band energies, 5 runs (10 atoms, 100 k-points): from 10 s (bands at 10 k-points) to 14 s (bands at 17 k-points) on 4 vCPUs (AMD EPYC), summing to 62 s.", "r²SCAN+SOC single point with band energies, 7 runs (10 atoms, 64 k-points): from 7 s (bands at 6 k-points) to 37 s (bands at 74 k-points) on 16 vCPUs, summing to 2.7 min.", "r²SCAN+SOC single point with band energies (10 atoms, 64 k-points, bands at 3 k-points): 26 s on 4 vCPUs (Intel Xeon).", "Gaussian-process model of a hybrid's correction to the bands, 3 runs: 2 to 3 s each on 4 vCPUs (AMD EPYC), summing to 7 s.", "HSE06+SOC single point with band energies, 2 runs (10 atoms, 16 k-points, light settings): 82 s (bands at 12 k-points) and 1.7 min (bands at 18 k-points) on 16 vCPUs.", "r²SCAN+SOC single point with band energies, 3 runs (10 atoms, 64 k-points): from 50 s to 53 s (both of those: bands at 94 k-points) on 16 vCPUs (Intel Xeon), summing to 2.6 min.", "BoltzTraP2, band interpolation and Boltzmann transport, 3 runs (10 atoms, 8 bands): from 22 s (389 irreducible k-points) to 25 s (588 irreducible k-points) on 4 vCPUs (AMD EPYC), summing to 70 s.", "Together these used 2.5 vCPU-hours."]}}